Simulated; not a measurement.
{"formula": "EuVO4", "space_group": "I4_1/a", "property": "band gap", "method": {"name": "HSE06, without phonons or spin–orbit coupling", "program": "dft", "known_error": "We have no test on trivalent europium, whose empty 4f level may set the gap, and in our tests on three chalcogenides of divalent europium, whose gaps start from 4f levels, HSE06 was 1 to 1.5 eV narrower than the measured gap."}, "notes": ["HSE06 with spin–orbit coupling isn't set up here for magnets.", "Spin–orbit coupling, which is left out, splits a partly filled f shell, and may change this gap markedly.", "The remaining notes are on the crystal's structure and ground state.", "A real form can lie above another if it is made at high pressure or temperature. DFT can also misrank two forms, as r²SCAN puts rutile above anatase, and hcp Co above bcc.", "r²SCAN puts Eu's filled 4f levels too high, which narrows the gap of a compound of divalent Eu or closes it, and its volume can be 5% too small. It also binds trivalent Eu too weakly, by about 0.6 eV for each Eu atom beyond its usual error, in our test against measurement.", "r²SCAN can choose the wrong magnetic order, or give one to a crystal that really has none."], "caution": "The crystal's structure or ground state is in some doubt; see the notes after the results.", "values": {"band_gap_eV": 2.98, "gap_type": "direct", "valence_top_at": "Γ", "conduction_bottom_at": "Γ", "least_direct_gap_eV": 2.98, "band_gap_with_spin_orbit_eV": null}, "structure": {"origin_choice": 2, "cell": {"a": 5.094, "c": 11.4}, "sites": [["Eu", "4a", 0, 0.25, 0.125], ["V", "4b", 0, 0.25, 0.625], ["O", "16f", 0.1404, 0.0007, 0.7054]], "relaxed_in": "r²SCAN", "starting_structure": "a calculated one from the Materials Project"}, "ground_state": {"method": "r²SCAN", "program": "dft", "energy_above_hull_meV_per_atom": 12, "band_gap_eV": 0.46, "magnetic_order": "ferromagnetic", "kind_of_order_is_decided_in_this_method": false}, "notes_on_the_results": {"notes": ["Both edges belong to the majority spin.", "The remaining notes are on the crystal's structure and ground state.", "The crystal lies 12 meV per atom above another structure of this formula, one from the Materials Project in space group I4_1/amd.", "Its Eu has a moment of about 6 μB, which marks it as trivalent, or nearly so. The real trivalent ion has no moment in its ground state, since its orbital moment, which is left out here, cancels its spin. r²SCAN also puts its one empty majority-spin 4f level at or just above the Fermi level, which closes any real gap or makes it far too narrow.", "The magnetic order is undecided, since the lowest states are too close to rank with confidence.", "The gap depends on the order: in r²SCAN and on the same k-points, another state, with opposed spins and no net moment, has a gap that is 0.08 eV wider."]}, "run_times": {"this_property": ["HSE06 single point with band energies (12 atoms, 4×4×4 k-mesh, bands at 2 k-points, spin-polarised): 33 s on 16 vCPUs (AMD EPYC)."]}}